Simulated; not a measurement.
{"formula": "GdNi2O4", "space_group": "Fd-3m", "property": "relaxed structure and formation energy", "method": {"name": "r²SCAN", "program": "dft", "known_error": "On oxides and halides in our tests, it missed measured formation enthalpies by 0.07 eV per atom and volumes by 1% on average. Its competing phases and elements may have used any of our builds. Put on one zero, their energies agreed within 0.13 meV per atom in nine of ten, but about one magnetic run in fifty ended in another state."}, "notes": ["A learned potential took the relaxation's first steps, and DFT finished it. No distortion of lower symmetry was looked for, except any that an order of spins or orbitals brings, so the crystal may be unstable against one.", "The hull is built from a list of measured and predicted phases of these elements, in the same method. Most of those were relaxed by a learned potential and then loosely by DFT, which in a few left the potential's cell as it was.", "In our tests the cohesive energies of 22 transition metals missed by 0.4 eV per atom on average, and a compound carries its elements' errors in proportion.", "The states at the Fermi level are averaged over about 0.1 eV.", "Without a U, r²SCAN can turn an insulating oxide or halide with moments into a metal.", "r²SCAN can give a metal moments that are too large, or that the real one lacks, and can choose the wrong order."], "values": {"formation_energy_eV_per_atom": -1.895, "energy_above_hull_meV_per_atom": 197, "cohesive_energy_eV_per_atom": 5.42, "band_gap_eV": 0.0, "states_at_fermi_level_per_eV_per_atom": 0.56, "unenhanced_sommerfeld_coefficient_mJ_per_K2_per_mol_of_atoms": 1.32, "density_g_per_cm3": 6.88, "volume_Å3_per_atom": 11.68, "magnetic_order": "ferromagnetic", "kind_of_order_is_decided_in_this_method": true, "net_moment_μB_per_formula_unit": 10.0, "dimensions_of_bonding": 3, "is_polar": false, "nearest_neighbours_Å": {"Ni–O": 2.03, "Gd–O": 2.15}, "neighbours": {"Gd": "4 O at 2.15 Å [GdO₄ tetrahedron]", "Ni": "6 O at 2.03 Å [NiO₆ octahedron, angles 81 to 99°]", "O": "3 Ni at 2.03 Å and 1 Gd at 2.15 Å"}, "shortest_distances_of_other_pairs_Å": {"Ni–Ni": 3.07, "Gd–Ni": 3.6, "Gd–Gd": 3.76}, "lowest_mixture_of_other_formulas": [{"formula": "GdNiO3", "space_group": "Pnma", "share_of_atoms": 0.714, "formation_energy_eV_per_atom": -2.461, "structure_is_from": "the Materials Project"}, {"formula": "NiO", "space_group": "Fm-3m", "share_of_atoms": 0.286, "formation_energy_eV_per_atom": -1.167, "structure_is_from": "the Materials Project"}], "energy_above_that_mixture_meV_per_atom": 197}, "structure": {"origin_choice": 2, "cell": {"a": 8.68}, "sites": [["Gd", "8a", 0.125, 0.125, 0.125], ["Ni", "16d", 0.5, 0.5, 0.5], ["O", "32e", 0.2681, 0.2681, 0.2681]], "relaxed_in": "r²SCAN", "before_relaxation": {"source": "a calculated one from the Open Quantum Materials Database", "space_group": "Fd-3m", "origin_choice": 2, "cell": {"a": 8.711}, "sites": [["Gd", "8a", 0.125, 0.125, 0.125], ["Ni", "16d", 0.5, 0.5, 0.5], ["O", "32e", 0.2667, 0.2667, 0.2667]]}}, "notes_on_the_results": {"notes": ["Through its 4 O, Gd shares corners with 12 Ni. Through its 6 O, Ni shares edges with 6 Ni, and corners with 6 Gd.", "The formation energy is relative to ferromagnetic hcp Gd, ferromagnetic fcc Ni and O₂ molecules.", "Another structure of this formula, one built by analogy with a form of GdPd₂O₄, in space group I4_1/a, lies 174 meV per atom below the crystal. That structure has a formation energy of −2.069 eV per atom and 10.7 Å³ per atom, and is listed with 14 atoms in its primitive cell. On its own mesh of k-points, that structure's gap is 0.7 eV in r²SCAN (a full calculation may find another magnetic order, and a gap that differs by about 1 eV)."]}, "run_times": {"relaxation_and_ground_state": ["The learned potential PET-OMat, first guess at the structure, which DFT may not use (14 atoms): 11 s on 4 vCPUs (AMD EPYC).", "r²SCAN single point, 10 runs (spin-polarised): from 6 s (14 atoms, 6×6×6 k-mesh, light settings) to 1.8 min (28 atoms, 108 k-points, light settings) on 4 vCPUs, summing to 6.0 min.", "r²SCAN relaxation (14 atoms, 6×6×6 k-mesh, spin-polarised, 6 steps): 7 s on 16 vCPUs (AMD EPYC).", "r²SCAN single point with band energies (14 atoms, 8×8×8 k-mesh, bands at 68 k-points, spin-polarised): 22 s on 4 vCPUs (AMD EPYC 9R45).", "r²SCAN single point with band energies (14 atoms, 8×8×8 k-mesh, bands at 17 k-points, spin-polarised): 7 s on 16 vCPUs (AMD EPYC).", "Together these used 30 vCPU-minutes."]}}